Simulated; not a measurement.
{"formula": "Pr2Co15Al2", "space_group": "R-3m", "property": "magnetic ground state among collinear orders", "method": {"name": "r²SCAN", "program": "our DFT code", "known_error": "On metals of V to Ni other than oxides and halides in our tests, it told rightly whether a magnet has a net moment or is an antiferromagnet in 82 of 96, made strong magnets' net moments 14% too large on average, and gave moments to 13 of 22 that have no magnetic order. Its competing phases and elements may have used any of our builds. Put on one zero, their energies agreed within 0.13 meV per atom in nine of ten, but about one magnetic run in fifty ended in another state."}, "notes": ["The moments are spins alone, and a site's is that within a sphere whose radius is about 0.4 of its atom's shortest bond.", "A label such as Co1 counts that element's sites, in the structure's order.", "Moments that are too large can reverse the polarisation's sign, as they do in iron.", "Pr is calculated as trivalent, with its 4f electrons held in the core, so their moment and levels are left out. Its PAW file is pslibrary's, regenerated with an added f projector that was set by agreement with VASP.", "r²SCAN puts the magnetic metals Cr, Fe and Co too low in energy beside many of their compounds, so one that has been made can seem unstable, most of all where that element is among its competing phases.", "In our tests r²SCAN made most magnetic metals' net moments too large, a few by over half. A weak moment can be several times too large, and even a large one may not be real."], "caution": "Some of these results are doubtful; see the notes after them.", "values": {"magnetic_order_without_4f_moments": "ferromagnetic", "kind_of_order_is_decided_in_this_method": true, "net_moment_without_4f_moments_μB_per_formula_unit": 23.59, "magnetisation_without_4f_moments_T": 1.09, "site_moments_without_4f_moments_μB": {"Pr": -0.21, "Co1": 1.77, "Co2": 1.84, "Co3": 1.76, "Al": -0.07}, "spin_polarisation_at_fermi_level_percent_without_4f_moments": -47, "list_of_orders": [{"order": "parallel spins", "energy_meV_per_magnetic_atom": 0}, {"order": "spins opposed in none of the Co2–Co2 pairs at 2.36 Å, half of the Co1–Co2 pairs at 2.41 Å, none of the Co1–Co3 pairs at 2.43 Å and half of the Co2–Co3 pairs at 2.57 Å", "energy_meV_per_magnetic_atom": 129}, {"order": "spins opposed in none of the Co2–Co2 pairs at 2.36 Å, none of the Co1–Co2 pairs at 2.41 Å, all of the Co1–Co3 pairs at 2.43 Å and all of the Co2–Co3 pairs at 2.57 Å", "energy_meV_per_magnetic_atom": 169}, {"order": "spins opposed in all of the Co2–Co2 pairs at 2.36 Å, half of the Co1–Co2 pairs at 2.41 Å, none of the Co1–Co3 pairs at 2.43 Å and half of the Co2–Co3 pairs at 2.57 Å", "energy_meV_per_magnetic_atom": 194}]}, "structure": {"cell": {"a": 8.404, "c": 12.39}, "sites": [["Pr", "6c", 0, 0, 0.3533], ["Co", "9d", 0.5, 0, 0.5], ["Co", "18f", 0.2806, 0, 0], ["Co", "18h", 0.1656, 0.8344, 0.1821], ["Al", "6c", 0, 0, 0.1039]], "relaxed_in": "r²SCAN", "starting_structure": "a calculated one from the Materials Project"}, "ground_state": {"method": "r²SCAN", "program": "our DFT code", "energy_above_hull_meV_per_atom": 61}, "notes_on_the_results": {"notes": ["By their coarse meshes of k-points, the list's energies can be several meV off.", "The polarisation is averaged over about 0.1 eV, and is negative since it favours the minority spin.", "This is the lowest state found from 11 collinear starts. The list's distances and energies, per Co, are from rougher runs with fewer k-points, on the structure relaxed from parallel spins. With the two compared states relaxed and with the full k-points, the best other state lies 116 meV per Co higher. The list leaves out further states, from +203 up."]}}